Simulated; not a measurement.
{"formula": "NpCl2F2", "space_group": "P-1", "property": "magnetic ground state among collinear orders", "method": {"name": "r²SCAN+rVV10", "program": "dft", "known_error": "On compounds of Ce, Yb and the actinides in our tests, it told rightly whether a magnet has a net moment or is an antiferromagnet in 29 of 41, and gave moments to 30 of 43 that have no magnetic order."}, "notes": ["The moments are spins alone, and a site's is that within a sphere whose radius is about 0.4 of its atom's shortest bond.", "A label such as Cl2 counts that element's sites, in the structure's order.", "The values with spin–orbit coupling rest on a further run, with no atom moved and the spins started along c. All the others leave it out. A small change in an actinide's spin doesn't show that the coupling matters little.", "A partly filled 5f shell has several states in r²SCAN, and a calculation can end in one that is up to 0.1 eV per atom above the lowest, with another gap and another ranking of the magnetic orders. An order of the 5f electrons can distort a crystal far more here than it really does: in our tests it strained a cubic one by 3.5%.", "The moments on neptunium are the spins alone, without the orbital moment, which opposes the spin and is usually as large or larger. The real moments on neptunium, and their order, may be quite different, or they may vanish.", "r²SCAN puts the filled 5f levels of neptunium too high and the empty ones too low, so the real gap may be much wider than r²SCAN's, as it was by 1.5 to 2 eV in our tests of three dioxides.", "With spin–orbit coupling a gap in r²SCAN+rVV10 is usually too narrow, so it needn't be nearer the real one than the gap without."], "caution": "Some of these results are doubtful; see the notes after them.", "structure": {"cell": {"a": 6.192, "b": 6.228, "c": 6.298, "alpha": 108.99, "beta": 90.91, "gamma": 106.91}, "sites": [["Np", "2i", 0.2214, 0.2957, 0.0358], ["Cl", "2i", 0.0044, 0.6279, 0.2794], ["Cl", "2i", 0.4488, 0.1915, 0.297], ["F", "2i", 0.0834, 0.9126, 0.8252], ["F", "2i", 0.4921, 0.6696, 0.1692]], "relaxed_in": "r²SCAN+rVV10", "starting_structure": "a calculated one, made by putting other elements into a structure from the Materials Project or the Crystallography Open Database and relaxing it with the learned potential PET-OMat"}, "values": {"magnetic_order": "antiferromagnetic", "kind_of_order_is_decided_in_this_method": true, "net_moment_μB_per_formula_unit": 0.0, "site_moments_μB": {"Np": [2.61, -2.61], "Cl2": [0.03, -0.03]}, "with_spin_orbit": {"sizes_of_spin_moments_μB": {"Np": 2.48}}, "without_it_on_the_same_k_points": {"sizes_of_spin_moments_μB": {"Np": 2.61}}, "list_of_orders": [{"order": "the ground state's order (spins opposed in all of the Np–Np pairs at 3.78 Å, all at 4.35 Å and all at 6.09 Å)", "energy_meV_per_magnetic_atom": -1.1}, {"order": "spins opposed in half of the Np–Np pairs at 3.78 Å, all at 4.35 Å and none at 6.09 Å", "energy_meV_per_magnetic_atom": -0.9}, {"order": "spins opposed in half of the Np–Np pairs at 3.78 Å, all at 4.35 Å and all at 6.09 Å", "energy_meV_per_magnetic_atom": -0.5}, {"order": "spins opposed in none of the Np–Np pairs at 3.78 Å, all at 4.35 Å and none at 6.09 Å", "energy_meV_per_magnetic_atom": -0.3}, {"order": "parallel spins", "energy_meV_per_magnetic_atom": 0}]}, "ground_state": {"method": "r²SCAN+rVV10", "program": "dft", "energy_above_hull_meV_per_atom": 68}, "notes_on_the_results": {"notes": ["By their coarse meshes of k-points, the list's energies can be several meV off.", "The crystal's relaxation began in space group C2/m with 10 atoms in the primitive cell, and didn't keep that symmetry.", "Spins are opposed in all of the Np–Np pairs at 3.78 Å and in all at 4.35 Å. The spins form alternating (100) layers, 2.6 to 3.3 Å apart.", "This is the lowest state found from 34 collinear starts. The list's distances and energies, per Np, are from rougher runs with fewer k-points, on one structure close to the final one. With the two compared states relaxed and with the full k-points, this state lies 1.0 meV per Np below parallel spins. The list leaves out further states, from −0.3 up.", "The states in the list of orders may have different fillings of the f orbitals, and much of their differences in energy may not be a coupling of the spins.", "Parallel spins gain 92 meV per Np by a distortion that changes the crystal's symmetry, to which an opposed order led, and the comparison allows for that. Much of that gain may come from another filling of the f orbitals, and not from the atoms' moves."]}}